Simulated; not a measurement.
{"film": "amorphous In–Ga–Zn oxide (In:Ga:Zn = 3:2:1)", "defect": "one added H", "method": "Plane-wave PAW DFT in VASP 6.6.1, with the potentials In_d, Ga_d_GW, Zn, O and H, at 450 eV, in a periodic amorphous cell of about 72 metal atoms, made self-consistent at the one k-point (¼, ¼, ¼). Each run begins with a rough one in PBEsol, which in a charged cell gives a BRMIX warning, as it starts from neutral atoms. Every run is a single point at a structure that r²SCAN relaxed in our DFT code, in a cell that a learned potential had quenched. A defect's structure is a minimum from a search about one site. It needn't be the lowest there, nor its charge the stable one. The cell has one defect for about 100 O, and a uniform background cancels any charge. Its O are matched to the perfect film's by the least movement, which also names any vacant site, and a distance from the defect is from the nearest of that site and its H. r²SCAN and LAK are meta-GGAs, and HSE06 is a screened hybrid. A quadrupole coupling, as NMR sees it, is C_Q = eQV_zz/h, where V_zz is the largest principal value in size of the electric field gradient at the nucleus, with the atoms at rest and no spin. η is that tensor's asymmetry, from 0 to 1, and near 1 the sign of C_Q means little. Q is 2.85783 for ²H, −25.58 for ¹⁷O, 772 for ¹¹⁵In, 107 for ⁷¹Ga and 122 for ⁶⁷Zn, in mb (Pyykkö, Mol. Phys. 116, 1328, 2018), the last good to 8%. The cores are frozen, so their polarisation is left out. The atoms described are any H, any hydroxyl's O, the nearest metal to any H on metal and, where electrons are trapped, the nearby metal or pair of metals whose spheres gain most s electrons in r²SCAN. Beside an H, those must also match the metals that hold the electrons in our DFT code. If that leaves no O or no metal, the most changed one is added, which is that within 4 Å whose 1s level the defect moves most, up or down. In, Ga and Zn count as bonded to O within 2.65, 2.35 and 2.5 Å, and to H within 2.45, 2.2 and 2.25, and H to O within 1.3.", "film's_making": "The film is modelled by 8 cubic, periodic and stoichiometric cells of 174 atoms, with no surface and no hydrogen of their own. A learned potential cooled each from a melt, at 10 K/ps from 1,900 to 700 K, at no pressure. r²SCAN relaxed the cells to zero pressure, though a cube keeps a shear stress of about 1 GPa, and aged them: it put a vacancy (neutral, and +2) or a proton at each O, or a hydride beside each metal atom, relaxed, undid that and relaxed again, and kept any form that was over 0.04 eV lower with no O–O or metal–metal bond. A wider search can still find lower ones. A sputtered or ALD film isn't made so, and its structure may differ.", "known_errors": "Against PySCF's r²SCAN with all electrons in 11 small molecules, the gradients at In, Ga and Zn were on average 10 to 12% too small with the usual potentials, and 2 to 4% with semicore ones, which free the next s and p shells. With either they were about 4% too small at O, and 3% too large at H. In four cells of amorphous InGaZnO₄, semicore potentials raised In's by 10%, Ga's by 9% and Zn's by 4%. No value here is corrected for that. In five defects' cells with the usual potentials, a cutoff of 600 eV or four k-points moved an element's in r²SCAN by under 1% on average. No larger cell was tried, and no second code has repeated a film.", "lab_check": "Against seven measured couplings of Zn, Ga and O in crystalline oxides and hydroxides, r²SCAN's median miss was 20%, which misses our bar of 15%, LAK's 20% and HSE06's 18%. r²SCAN's were 20 to 26% too small at three Ga, 43% at the one Zn, and up to 17% too large at three O. With semicore potentials, which we tried afterwards, its median miss was 18%. We found none at In or H, or in a film.", "series": "Quadrupole couplings: added H atoms in amorphous In–Ga–Zn oxide (In:Ga:Zn = 3:2:1)", "cell": {"name": "cell 8, site 129", "atoms_with_no_defect": "In36 Ga24 Zn12 O102", "side_Å": 13.08, "film's_density_g/cm³": 6.15}, "charge": "−1", "hydrogen_is": "H on metal", "atoms_within_4_Å_of_the_defect_or_described_below,_by_their_numbers_in_this_cell,_xyz_in_Å": "H 174: 0.00 0.00 0.00; In 21: -0.73 0.62 1.60; In 7: -0.73 0.78 -1.89; O 81: -1.62 -1.18 -1.30; O 143: 1.38 0.99 -1.84; O 79: -0.03 2.39 0.87; O 156: 1.69 -2.00 0.40; In 5: 2.25 -0.82 -1.21; O 93: 2.59 0.37 0.77; O 158: 0.02 -1.24 2.49; In 13: -0.30 -2.79 -0.32; Ga 49: 1.90 -0.97 2.02; O 173: -2.63 -0.15 1.35; O 170: -2.46 1.46 -0.96; In 11: 1.67 2.56 -0.39; Ga 40: -3.14 -0.54 -0.37; O 129: 0.75 -2.37 -2.18; O 92: -0.89 -0.10 -3.78; Zn 60: -1.06 -2.09 -3.11; O 90: -1.67 -3.41 1.16; O 77: -0.57 3.11 -2.41", "about_this_form": ["This form came from a search for H on metal, which usually isn't the lowest at this charge: in r²SCAN a hydroxyl beside a metal–metal bond is often lower."], "nuclei": [{"nucleus": "²H of atom 174", "is": "an H on metal", "neighbours_(and_how_many_O_each_metal_has)": "In at 1.86 Å (4 O), In at 2.17 Å (5 O); nearest O at 2.39 and 2.51 Å", "C_Q_MHz": {"r²SCAN": 0.041, "LAK": 0.042, "HSE06": 0.042}, "η": {"r²SCAN": 0.39, "LAK": 0.4, "HSE06": 0.4}}, {"nucleus": "¹⁷O of atom 93", "is": "the most changed O within 4 Å", "neighbours_(and_how_many_O_each_metal_has)": "Ga at 1.89 Å (5 O), Ga at 1.96 Å (5 O), In at 2.33 Å (5 O), In at 2.64 Å (6 O)", "from_the_defect_Å": 2.73, "in_the_perfect_film": "Ga at 1.86 Å (5 O), Ga at 1.90 Å (5 O), In at 2.27 Å (6 O)", "moved_from_there_Å": 0.42, "in_the_perfect_film_in_r²SCAN": {"C_Q_MHz": 5.34, "η": 0.57}, "C_Q_MHz": {"r²SCAN": 3.59, "LAK": 3.34, "HSE06": 3.78}, "η": {"r²SCAN": 0.48, "LAK": 0.51, "HSE06": 0.44}}, {"nucleus": "¹¹⁵In of atom 21", "is": "the nearest metal to an H on metal", "neighbours": "O at 2.03, 2.07, 2.20 and 2.21 Å; H at 1.86 Å; nearest metal Ga at 3.10 Å", "from_the_defect_Å": 1.86, "in_the_perfect_film": "O at 2.01, 2.05, 2.11, 2.28 and 2.35 Å; nearest metal Ga at 3.04 Å", "moved_from_there_Å": 0.16, "in_the_perfect_film_in_r²SCAN": {"C_Q_MHz": -301, "η": 0.73}, "C_Q_MHz": {"r²SCAN": 236, "LAK": 236, "HSE06": 248}, "η": {"r²SCAN": 0.97, "LAK": 0.94, "HSE06": 0.99}}], "other_atoms_within_4_Å": {"columns": "the atom (and its neighbours), its distance from the defect in Å, C_Q in MHz in the perfect film in r²SCAN, the same here in r²SCAN, LAK and HSE06, and η here in r²SCAN", "rows": ["In 7 (5 O and 1 H, was 5 O) 2.17 -130 -188 -189 -198 0.81", "O 81 (In2GaZn, was In3Ga) 2.39 -1.80 3.40 3.23 3.56 0.79", "O 143 (In4) 2.51 2.83 2.61 2.51 2.69 0.66", "O 79 (In3) 2.54 4.37 4.38 3.94 4.68 0.66", "O 156 (In2GaZn) 2.65 -2.57 1.41 1.41 -1.44 0.92", "In 5 (5 O) 2.68 160 270 267 286 0.29", "O 158 (In3Ga) 2.78 3.13 -3.11 -2.98 -3.24 0.56", "In 13 (6 O) 2.82 192 202 199 212 0.72", "Ga 49 (5 O) 2.94 20.5 14.6 14.7 15.0 0.36", "O 173 (In2Ga) 2.96 4.50 4.90 4.52 5.15 0.62", "O 170 (In2GaZn) 3.02 4.28 3.77 3.49 3.94 0.34", "In 11 (6 O) 3.08 -160 169 168 177 0.41", "Ga 40 (5 O) 3.20 -17.4 15.3 15.5 15.8 0.27", "O 129 (In3Zn) 3.31 2.14 -1.89 -1.82 -1.98 0.84", "O 92 (InGaZn2) 3.88 2.57 2.63 2.49 2.75 0.84", "Zn 60 (5 O) 3.89 -33.1 -22.5 -22.9 -23.4 0.21", "O 90 (In3) 3.97 4.53 4.43 4.12 4.67 0.46", "O 77 (In3Zn) 3.98 2.43 2.01 1.89 2.16 0.35"]}, "run_times": ["r²SCAN ground state, with core levels and field gradients, in VASP, 2 runs (174 to 175 atoms): 703 to 791 s each on 16 vCPUs (AMD EPYC, Intel Xeon).", "LAK ground state, with core levels and field gradients, in VASP (175 atoms): 720 s on 16 vCPUs (Intel Xeon).", "HSE06 ground state, with core levels and field gradients, in VASP (175 atoms): 2,452 s on 16 vCPUs (AMD EPYC)."]}